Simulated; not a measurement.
{"formula": "MnCu5Zn8", "space_group": "C2", "property": "magnetic ground state among collinear orders", "method": {"name": "r²SCAN", "program": "dft", "known_error": "On metals of V to Ni other than oxides and halides in our tests, it told rightly whether a magnet has a net moment or is an antiferromagnet in 82 of 96, made strong magnets' net moments 14% too large on average, and gave moments to 13 of 22 that have no magnetic order. Its competing phases and elements may have used any of our builds. Put on one zero, their energies agreed within 0.13 meV per atom in nine of ten, but about one magnetic run in fifty ended in another state."}, "notes": ["The moments are spins alone, and a site's is that within a sphere whose radius is about 0.4 of its atom's shortest bond.", "Moments that are too large can reverse the polarisation's sign, as they do in iron.", "In our tests r²SCAN made most magnetic metals' net moments too large, a few by over half. A weak moment can be several times too large, and even a large one may not be real."], "caution": "Some of these results are doubtful; see the notes after them.", "structure": {"cell": {"a": 11.043, "b": 6.496, "c": 6.412, "beta": 124.75}, "sites": [["Mn", "2a", 0, 0, 0], ["Cu", "2b", 0, 0.2986, 0.5], ["Cu", "4c", 0.0428, 0.6607, 0.7573], ["Cu", "4c", 0.0958, 0.3389, 0.2421], ["Zn", "4c", 0.1147, 0.9514, 0.504], ["Zn", "4c", 0.1818, 0.6969, 0.2281], ["Zn", "4c", 0.1963, 0.3343, 0.9833], ["Zn", "4c", 0.211, 0.5622, 0.641]], "relaxed_in": "r²SCAN", "starting_structure": "a calculated one from the Alexandria database"}, "values": {"magnetic_order": "ferromagnetic", "kind_of_order_is_decided_in_this_method": true, "net_moment_μB_per_formula_unit": 4.21, "magnetisation_T": 0.26, "site_moments_μB": {"Mn": 3.97}, "spin_polarisation_at_fermi_level_percent": -26, "list_of_orders": [{"order": "spins opposed in none of the Mn–Mn pairs at 6.40 Å, all at 6.42 Å and none at 6.50 Å", "energy_meV_per_magnetic_atom": -0.4}, {"order": "parallel spins", "energy_meV_per_magnetic_atom": 0}, {"order": "spins opposed in all of the Mn–Mn pairs at 6.40 Å, all at 6.42 Å and none at 6.50 Å", "energy_meV_per_magnetic_atom": 3.1}, {"order": "spins opposed in half of the Mn–Mn pairs at 6.40 Å, none at 6.42 Å and all at 6.50 Å", "energy_meV_per_magnetic_atom": 4.8}]}, "ground_state": {"method": "r²SCAN", "program": "dft", "energy_above_hull_meV_per_atom": 79}, "notes_on_the_results": {"notes": ["By their coarse meshes of k-points, the list's energies can be several meV off.", "The polarisation is averaged over about 0.1 eV, and is negative since it favours the minority spin.", "This is the lowest state found from seven collinear starts. The list's distances and energies, per Mn, are from rougher runs with fewer k-points, on the structure relaxed from parallel spins. With the two compared states relaxed and with the full k-points, the best other state lies 9.4 meV per Mn higher. The list leaves out further states, from +14.3 up."]}}